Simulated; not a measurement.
{"formula": "Cu2HgSiS4", "space_group": "I-42m", "property": "piezoelectric response", "method": {"name": "r²SCAN, from the Berry phases and stresses of strained cells, the Born charges and the vibrations at Γ, at 0 K", "program": "dft", "known_error": "In our tests of r²SCAN on three crystals like wurtzite, d₃₃ was 2 to 20% from the measured one, and a soft crystal's coefficients, or those whose electrons' and atoms' parts largely cancel, can be much further off."}, "notes": ["The coefficients are the independent ones of one domain, in Voigt's notation, with x along a and y in the plane of a and b. e is for a held strain, and d for a free crystal.", "The values leave out spin–orbit coupling.", "The remaining notes are on the crystal's structure and ground state.", "r²SCAN puts Cu's and Ag's filled d levels too high, so such a compound's gap is typically 0.6 to 1.1 eV too narrow, and can close."], "values": {"largest_longitudinal_e_C_per_m2": 0.48, "largest_longitudinal_d_pC_per_N": 6.0, "largest_shear_d_pC_per_N": 15.0, "size_of_hydrostatic_d_pC_per_N": 0.0, "largest_longitudinal_g_mV_m_per_N": 49.9, "largest_thickness_coupling_k2_percent": 1.4, "largest_shear_thickness_coupling_k2_percent": 6.5, "largest_clamped_film_e31f_C_per_m2": 0.59, "largest_harvesting_figure_GPa": 3.1, "e_C_per_m2": {"e14": -0.59, "e36": -0.05}, "d_pC_per_N": {"d14": -15.0, "d36": -1.2}, "elastic_constants_GPa": {"C11": 109, "C12": 71.3, "C13": 67.2, "C33": 101, "C44": 39.4, "C66": 46.4}}, "structure": {"cell": {"a": 5.467, "c": 10.276}, "sites": [["Cu", "4d", 0, 0.5, 0.25], ["Hg", "2a", 0, 0, 0], ["Si", "2b", 0, 0, 0.5], ["S", "8i", 0.2167, 0.2167, 0.3692]], "relaxed_in": "r²SCAN", "starting_structure": "a calculated one from the Alexandria database"}, "ground_state": {"method": "r²SCAN", "program": "dft", "energy_above_hull_meV_per_atom": 0, "magnetic_order": "none"}, "notes_on_the_results": {"notes": ["The longitudinal e is largest in size along (x, y, z) = (0.58, 0.58, 0.58), at −0.48 C/m². Of that, +0.77 comes from the electrons with the atoms held, and −1.25 from the atoms' shifts.", "A plate's most nearly longitudinal thickness vibration has a coupling k² of up to 1.4%, with the plate's normal along (x, y, z) = (0.56, 0.56, 0.61). Along it, the static permittivity with the cell held is 12.9, and the stiffness against stretching is 136 GPa. A shear thickness vibration's k² is up to 6.5%, with the normal along the lattice's [110]. Its motion is along (x, y, z) = (0.00, 0.00, 1.00), with an e of 0.59 C/m² in size and a stiffness at zero field of 39.4 GPa. The static permittivity along that normal is 14.3.", "In a film that its substrate holds in the plane, the transverse coefficient e₃₁,f, which is the charge on its faces for a stretch in the plane, is up to 0.59 C/m² in size, with the film's normal along a. With that normal, e₃₁,f is −0.59 C/m² for a stretch along (x, y, z) = (0.00, 0.71, 0.71), against +0.59 for one across that. Of the −0.59, +0.67 comes from the electrons with the atoms held, and −1.26 from the atoms' shifts. The harvesting figure e₃₁,f²/ε is up to 3.1 GPa, with the normal along (x, y, z) = (0.53, 0.53, 0.66), where the film's relative permittivity is 12.8.", "In size, the largest longitudinal d is 6.0 pC/N, along (x, y, z) = (0.58, 0.58, 0.58). The largest voltage coefficient g of a plate with electrodes on its faces, which is d over the free crystal's permittivity, both along its normal, is 49.9 mV m/N, along (x, y, z) = (0.55, 0.55, 0.63). The largest shear coefficient of any cut is 15.0 pC/N in size, with the field along a, and the shear in the plane normal to the field. The crystal isn't polar, so an equal pressure on all sides gives no polarisation."]}, "run_times": {"this_property": ["r²SCAN DFPT Γ-point phonons, permittivity and Born charges with their ground state (8 atoms, 245 k-points, 980-point k-mesh for the density and further k-points of its own for the field's response): 65 s on 16 vCPUs (AMD EPYC).", "r²SCAN single point with Berry-phase polarisation, 3 runs (8 atoms, 9×9×9 k-mesh): 53 to 74 s each on 4 vCPUs (AMD EPYC), summing to 3.3 min.", "r²SCAN single point with Berry-phase polarisation, 2 runs (8 atoms, 9×9×9 k-mesh): 36 to 37 s each on 16 vCPUs (AMD EPYC).", "Together these used 50 vCPU-minutes."]}}